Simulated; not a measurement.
{"formula": "Sr4GeP", "space_group": "P4/mmm", "property": "magnetic moments under pressure", "method": {"name": "r²SCAN, from cells of slightly less and more volume with the shape and atoms relaxed, at 0 K", "program": "dft", "known_error": "In our tests of r²SCAN on three strongly magnetic metals, the net moment's fall with pressure was within 12% of the measured one in two of them, but three times too small in YFe₂, and in 29 crystals whose d ln m/d ln V was 1 or more, another meta-GGA found no magnetic order in half, and typically differed by a factor of two in the rest."}, "caution": "The crystal's structure or ground state is in some doubt; see the notes after the results.", "values": {"log_moment_slope_with_log_volume": 0.59, "hydrostatic_bulk_modulus_GPa": 34.2}, "structure": {"cell": {"a": 5.268, "c": 7.436}, "sites": [["Sr", "4i", 0, 0.5, 0.2538], ["Ge", "1a", 0, 0, 0], ["P", "1d", 0.5, 0.5, 0.5]], "relaxed_in": "r²SCAN", "starting_structure": "a calculated one from the Alexandria database"}, "ground_state": {"method": "r²SCAN", "program": "dft", "energy_above_hull_meV_per_atom": 25, "magnetic_order": "ferromagnetic", "kind_of_order_is_decided_in_this_method": false}, "notes_on_the_results": {"notes": ["With 2% less and more volume (steps of 0.02 in ln V), and the shape and atoms relaxed, in the same magnetic order, the pressure changes by +0.71 and −0.66 GPa, which is a bulk modulus of 34.2 GPa. Each 1% of volume changes a by 0.33% and c by 0.34%.", "The integral of the spin density's size, which is 0.15 μB per atom, changes by −1.41% when squeezed and by +0.96% when stretched, so d ln m/d ln V is 0.59. The net moment changes by −0.014 and +0.009 μB per formula unit.", "The remaining notes are on the crystal's structure and ground state.", "The magnetic order is undecided, since a rougher run with opposed spins, which are slight within the atomic spheres, ended near or below parallel spins and wasn't followed up. DFT often gives a metal weak moments that the real one lacks, so this one's may not be real."]}, "run_times": {"this_property": ["r²SCAN relaxation in a fixed cell, 5 runs (6 atoms, 490 k-points, spin-polarised): from 11 s (1 step) to 21 s (3 steps) on 16 vCPUs (AMD EPYC), summing to 83 s."]}}